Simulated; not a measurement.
{"capacitor": "A film of polar (Pca2₁) Hf₀.₅Zr₀.₅O₂ (001), 8 cation planes thick, at the polar bulk's lattice, on Ti-ended TiN(111) and under Pd(111)", "model": "It's a periodic stack at 0 K, which starts as one domain with abrupt, coherent interfaces, though the search may move their outermost anions. The two electrodes' slabs touch across the cell's boundary, which shorts the capacitor. The cell's area is 79.2 Å², each plane has 6 of the film's cations, and the electrodes are strained onto it. The alloy is one ordered arrangement, with the same composition in every layer, so its gap can differ from a random alloy's. Unless a change is named, the film starts stoichiometric, with each face ending in half of a plane of O, one for each outermost cation. Polarisation is counted from the cubic fluorite's, with every O kept between its two planes of cations.", "method": "Plane-wave PAW DFT in VASP 6.6.1 at 520 eV, with 2 irreducible k-points, Gaussian smearing of 0.15 eV and no spin. For each face the learned potential PET-MAD proposed structures, from a basin-hopping search of the registry and the outermost atoms' places, at one orientation of the electrode. Where it found several low ones, they were ranked by three DFT steps each, in a film of 6 cation planes whose middle was held as in the bulk. PET-MAD alone chose the two electrodes' registry on each other. The whole stack's atoms and its third cell vector were then relaxed in r²SCAN+rVV10, with PET-MAD proposing the steps. Every other method is a single point on that structure. A barrier is the distance from the Fermi level to the film's band edge, extrapolated to its outermost cations along the straight line of the electrostatic potential at its middle's atoms, whose slope is the field. In a polar (001) fluorite that line is fitted with a tail from each face, which falls to 31% a plane, so its field is the one that the middle would have without the faces' distortions. r²SCAN+rVV10's edges are those of a crystal that repeats the film's middle, on a Γ-centred mesh and without spin–orbit coupling. Each other method's edges are those, moved by its difference from r²SCAN+rVV10 in the bulk. r²SCAN+rVV10, PBEsol, LDA and RPBE, whose gaps are too small, are each self-consistent in the whole stack, as is TASK, whose gap is wider. The values with HSE06's edges keep r²SCAN+rVV10's potential and Fermi level in the stack. The polarisation is the Berry phase of the crystal that repeats the middle, and the displacement field adds the electrons' response to the film's field, by PBEsol's optical permittivity. A layer's offset is null where it lacks a fifth or more of the bulk's anions. A contact is a pair within 1.2 times the sum of its covalent radii, and isn't a bond where anions lie between two metals.", "known_errors": "These ideal interfaces miss our marks against measured ones, which are rough, oxidised and full of defects. Our 52 barriers with HSE06's edges are a mean of 0.6 eV (28%) off, counting three that we couldn't calculate as wholly wrong, and their changes between electrodes 0.47 eV (94%), with 71% of signs right. In GaN the Fermi level always came out too near the valence band, by up to 1.2 eV. In our own tests, HSE06 in the whole stack differed from its edges alone by a mean of 0.15 eV, and by up to 0.7 (25%). An electrode twice as thick moved two stacks' barriers by up to 0.07 eV (3%), and Quantum ESPRESSO matched VASP's PBEsol barriers to a mean of 0.01 eV (under 1%). The barriers' changes on switching also miss our mark. Eight are a mean of 0.7 eV (130%) from measured ones, which is worse than guessing no change. SrRuO₃'s screening length on BaTiO₃ is 2.1 and 3.4 times two measured ones. An electrode twice as thick moved two stacks' changes by 0.05 eV (14 and 10%). The four built-in voltages that we checked against measurements were a mean of 1.3 V (about 190%) off, and two had the wrong sign. These energies have no measured values to be checked against. Faces of nearly the same energy can have very different barriers, and the search can miss a lower one. Between HfO₂, Hf₀.₅Zr₀.₅O₂ and ZrO₂ on one electrode, beyond the usual shift between those films, 30% of the barriers differed by over 0.25 eV (14% of their mean), and the worst by 2.5 eV, which can reverse the change on switching. So such a difference may come from the face that was found, and not from the film or electrode.", "numerical_checks": {"polarised_upwards": "The relaxation took 7 DFT points, and left a largest force of 0.027 eV/Å. With the faces' tails fitted, r²SCAN+rVV10's voltage across the film, as the top's barrier less the bottom's, is 2.19 V, where a plain line gives 1.72. A single point with spin ended with moments of up to 0.31 µB, on Ti, and an energy 0.058 eV a cell lower. A finer k-mesh moves PBEsol's barriers by up to 0.015 eV (0.4% of its gap), and the voltage across the film from 2.070 to 2.046 V (by 1%). Spin moves r²SCAN+rVV10's barriers by up to 0.033 eV (0.7% of its gap), and the voltage across the film from 2.186 to 2.145 V (by 2%).", "polarised_downwards": "The relaxation took 14 DFT points, and left a largest force of 0.024 eV/Å. With the faces' tails fitted, r²SCAN+rVV10's voltage across the film, as the top's barrier less the bottom's, is 1.69 V, where a plain line gives 1.64. A single point with spin ended with moments of up to 0.27 µB, on Ti, and an energy 0.077 eV a cell lower. A finer k-mesh moves PBEsol's barriers by up to 0.003 eV (0.1% of its gap), and the voltage across the film from 1.532 to 1.535 V (by 0%). Spin moves r²SCAN+rVV10's barriers by up to 0.010 eV (0.2% of its gap), and the voltage across the film from 1.687 to 1.671 V (by 1%)."}, "doubts": ["Some of these results are doubtful; see the notes after them."], "the_film's_bulk": {"lattice": "stress-free", "atoms_in_its_cell": 12, "that_cell's_r²SCAN+rVV10_edges_A": [5.245, 5.035, 5.057], "angles_deg": [90.0, 90.0, 90.0], "gaps_eV": {"r²SCAN+rVV10": 4.59, "PBEsol": 4.03, "LDA": 3.97, "RPBE": 4.14, "TASK": 5.33, "HSE06": 5.75}, "the_polar_phase's_r²SCAN+rVV10_polarisation_across_the_film_uC_per_cm2": 54.7, "its_PBEsol_optical_permittivity": 5.22}, "the_bottom_electrode": {"crystal": "rock-salt TiN", "face": "Ti-ended TiN(111)", "r²SCAN+rVV10_bulk_a_b_c_A": [4.222, 4.222, 4.222], "principal_strains_to_fit_the_film_percent": [1.4, 1.2], "atomic_planes": 7, "atoms_in_its_first_plane": {"Ti": 10}}, "the_top_electrode": {"crystal": "fcc Pd", "face": "Pd(111)", "r²SCAN+rVV10_bulk_a_b_c_A": [3.899, 3.899, 3.899], "principal_strains_to_fit_the_film_percent": [5.4, -4.9], "atomic_planes": 5, "atoms_in_its_first_plane": {"Pd": 12}}, "on_switching": {"about": "Each polarity has its own lowest interfaces, so these include any change in their bonding or registry, which a real electrode may not follow. The effective screening length is ε₀ times the barrier's change over the displacement field's, and is negative where that bonding outweighs the imperfect screening.", "the_bottom_electrode": {"electron_barrier_with_the_polarisation_pointing_away_less_towards_it_eV": {"r²SCAN+rVV10": 0.8, "PBEsol": 0.67, "LDA": 0.69, "RPBE": 0.72, "TASK": 0.92, "the_methods_agree_in_sign": "yes", "PBEsol_on_a_finer_k-mesh": 0.69, "r²SCAN+rVV10_with_spin": 0.82}, "r²SCAN+rVV10_effective_screening_length_A": 0.063}, "the_top_electrode": {"electron_barrier_with_the_polarisation_pointing_away_less_towards_it_eV": {"r²SCAN+rVV10": -1.29, "PBEsol": -1.21, "LDA": -1.2, "RPBE": -1.22, "TASK": -1.4, "the_methods_agree_in_sign": "yes", "PBEsol_on_a_finer_k-mesh": -1.2, "r²SCAN+rVV10_with_spin": -1.3}, "r²SCAN+rVV10_effective_screening_length_A": -0.103}, "built-in_voltage_as_the_top's_electron_barrier_less_the_bottom's_interpolated_to_no_displacement_field_V": {"r²SCAN+rVV10": 1.83, "PBEsol": 1.69, "LDA": 1.66, "RPBE": 1.7, "TASK": 2.04, "the_methods_agree_in_sign": "yes"}, "mean_of_the_two_electron_barriers_upwards_less_downwards_eV": {"r²SCAN+rVV10": 1.05, "PBEsol": 0.94, "LDA": 0.94, "RPBE": 0.97, "TASK": 1.16, "the_methods_agree_in_sign": "yes"}, "energy_polarised_upwards_less_downwards_J_per_m2": {"r²SCAN+rVV10": -2.26, "PBEsol": -2.04, "LDA": -2.02, "RPBE": -1.96, "the_methods_agree_in_sign": "yes", "PBEsol_on_a_finer_k-mesh": -2.04, "r²SCAN+rVV10_with_spin": -2.26}, "r²SCAN+rVV10_voltage_on_the_top_electrode_that_would_make_both_equally_stable_to_first_order_V": 2.03}, "polarised_upwards": {"outcome": "It stays polar, with 134% of the bulk's polarisation across its middle.", "between_the_outermost_cation_planes_A": 17.35, "barriers_at_the_bottom_and_top_eV": {"HSE06's edges on r²SCAN+rVV10's line-up": {"for_electrons": [1.65, 3.84], "for_holes": [4.2, 2.01]}, "r²SCAN+rVV10": {"for_electrons": [1.23, 3.41], "for_holes": [3.46, 1.28]}, "PBEsol": {"for_electrons": [1.0, 3.07], "for_holes": [3.12, 1.05]}, "LDA": {"for_electrons": [0.99, 3.02], "for_holes": [3.08, 1.05]}, "RPBE": {"for_electrons": [1.08, 3.13], "for_holes": [3.15, 1.1]}, "TASK": {"for_electrons": [1.52, 3.89], "for_holes": [3.9, 1.53]}, "PBEsol_on_a_finer_k-mesh": {"for_electrons": [1.02, 3.06], "for_holes": [3.1, 1.06]}, "r²SCAN+rVV10_with_spin": {"for_electrons": [1.26, 3.4], "for_holes": [3.43, 1.28]}}, "upward_field_in_the_film_MV_per_cm": {"r²SCAN+rVV10": 12.6, "PBEsol": 11.9, "LDA": 11.7, "RPBE": 11.8, "TASK": 13.7}, "r²SCAN+rVV10_in_the_middle": {"upward_polarisation_of_its_structure_at_no_field_uC_per_cm2": 73.5, "upward_displacement_field_uC_per_cm2": 79.3, "strain_across_the_film_percent": -0.9}, "r²SCAN+rVV10_cation_planes_from_the_bottom": {"height_A": [0.0, 2.49, 5.01, 7.52, 10.03, 12.53, 14.99, 17.35], "cations'_offset_above_their_layer's_anions_A": [null, 0.36, 0.37, 0.38, 0.38, 0.4, 0.42, null], "that_offset_in_the_bulk_A": [0.29, 0.29, 0.29, 0.29, 0.29, 0.29, 0.29, 0.29], "states_at_the_Fermi_level_per_eV_and_cation": [0.15, 0.005, 0.00039, 3.6e-05, 4.6e-05, 0.00067, 0.0097, 0.042], "nearest_phase_of_each_pair_of_neighbouring_layers": ["polar upwards", "polar upwards", "polar upwards", "polar upwards", "polar upwards", "polar upwards", "polar upwards, but distorted"], "cations'_mean_Bader_charge_e": [2.28, 2.66, 2.66, 2.66, 2.67, 2.67, 2.66, 2.46]}, "r²SCAN+rVV10_interfaces": {"bottom": {"outermost_cations_to_the_electrode's_first_plane_A": 2.83, "that_plane's_buckling_A": 0.14, "outermost_non-metals'_heights_beyond_those_cations_A": {"O": [1.46, 1.51, 1.57, 1.61, 1.73, 1.73]}, "contacts_from_the_film_to_the_electrode": [{"pair": "O–Ti", "per_nm2": 22.7, "shortest_and_mean_A": [2.06, 2.14]}, {"pair": "Zr–Ti", "per_nm2": 12.6, "shortest_and_mean_A": [2.98, 3.46]}, {"pair": "Hf–Ti", "per_nm2": 13.9, "shortest_and_mean_A": [3.0, 3.5]}], "Bader_charge_of_the_electrode's_nearer_half_e_per_nm2": 6.34, "outermost_non-metals'_mean_Bader_charges_e": {"O": -1.4}, "search": "PET-MAD relaxed 192 structures, and DFT tried 4. In J/m² over the chosen one they had 0.05, 0.00, 0.08, 0.08 in r²SCAN+rVV10, roughly, and -0.01, 0.00, 0.02, 0.09 on PET-MAD."}, "top": {"outermost_cations_to_the_electrode's_first_plane_A": 2.37, "that_plane's_buckling_A": 0.06, "outermost_non-metals'_heights_beyond_those_cations_A": {"O": [0.07, 0.07, 0.08, 0.09, 0.1, 0.11]}, "contacts_from_the_film_to_the_electrode": [{"pair": "O–Pd", "per_nm2": 7.6, "shortest_and_mean_A": [2.34, 2.36]}, {"pair": "Zr–Pd", "per_nm2": 15.1, "shortest_and_mean_A": [2.74, 3.03]}, {"pair": "Hf–Pd", "per_nm2": 15.1, "shortest_and_mean_A": [2.77, 3.05]}], "the_film_is_reconstructed_here": "Its atoms under the outermost cations lie up to 0.6 Å from the bulk's sites.", "Bader_charge_of_the_electrode's_nearer_half_e_per_nm2": -2.67, "outermost_non-metals'_mean_Bader_charges_e": {"O": -1.24}, "search": "PET-MAD relaxed 192 structures, and DFT tried 4. In J/m² over the chosen one they had 0.00, 0.17, 0.25, 0.32 in r²SCAN+rVV10, roughly, and 0.00, 0.17, 0.21, 0.26 on PET-MAD."}}, "r²SCAN+rVV10_structure": {"formula": "O96Hf24Zr24Pd60Ti40N30", "cell_A": [[5.245, 0.0, 0.0], [0.005, 15.105, 0.0], [-1.869, -5.923, 40.897]], "only_these_atoms_are_printed": "those from 0.7 Å inside the outermost cations' planes to 3.7 Å outside", "atoms_x_y_z_A": "Ti 3.43 11.91 -2.90; Ti 0.84 10.40 -2.89; Ti 0.75 13.45 -2.87; Ti 0.79 4.40 -2.85; Ti 3.44 2.80 -2.84; Ti 0.70 1.34 -2.82; Ti 3.29 14.94 -2.82; Ti 3.35 8.92 -2.81; Ti 3.41 5.87 -2.77; Ti 0.79 7.39 -2.76; O 4.35 10.46 -1.73; O 1.73 11.96 -1.73; O 4.25 1.24 -1.61; O 1.46 14.88 -1.57; O 4.15 13.49 -1.51; O 1.47 8.98 -1.46; Hf 5.12 14.97 -0.06; Zr 2.52 7.54 -0.03; Hf 5.19 4.95 -0.02; Zr 2.56 2.42 -0.01; Hf 5.21 9.92 0.05; Zr 2.57 12.55 0.07; O 3.45 5.85 0.53; O 0.81 1.51 0.62; O 0.82 6.60 0.64; Hf 0.25 2.45 17.33; Hf 0.25 7.49 17.33; Hf 0.26 12.52 17.33; Zr 2.86 4.92 17.36; Zr 2.86 9.96 17.36; Zr 2.86 14.99 17.37; O 4.76 10.68 17.41; O 2.16 6.79 17.42; O 2.16 11.82 17.43; O 4.76 0.62 17.44; O 4.76 5.65 17.44; O 2.15 1.75 17.46; Pd 0.90 8.78 19.69; Pd 0.91 3.75 19.70; Pd 0.92 13.82 19.70; Pd 4.78 6.21 19.72; Pd 4.78 1.18 19.72; Pd 3.52 8.73 19.72; Pd 4.79 11.25 19.72; Pd 3.53 3.70 19.73; Pd 3.53 13.77 19.73; Pd 2.16 11.33 19.74; Pd 2.15 6.29 19.74; Pd 2.15 1.26 19.75"}}, "polarised_downwards": {"outcome": "It stays polar, with 67% of the bulk's polarisation across its middle, though at a face it became distorted.", "between_the_outermost_cation_planes_A": 17.51, "barriers_at_the_bottom_and_top_eV": {"HSE06's edges on r²SCAN+rVV10's line-up": {"for_electrons": [0.85, 2.54], "for_holes": [4.85, 3.16]}, "r²SCAN+rVV10": {"for_electrons": [0.43, 2.12], "for_holes": [4.11, 2.43]}, "PBEsol": {"for_electrons": [0.33, 1.86], "for_holes": [3.65, 2.11]}, "LDA": {"for_electrons": [0.3, 1.82], "for_holes": [3.62, 2.11]}, "RPBE": {"for_electrons": [0.36, 1.92], "for_holes": [3.73, 2.17]}, "TASK": {"for_electrons": [0.6, 2.49], "for_holes": [4.68, 2.78]}, "PBEsol_on_a_finer_k-mesh": {"for_electrons": [0.33, 1.87], "for_holes": [3.65, 2.11]}, "r²SCAN+rVV10_with_spin": {"for_electrons": [0.44, 2.11], "for_holes": [4.11, 2.44]}}, "upward_field_in_the_film_MV_per_cm": {"r²SCAN+rVV10": 9.6, "PBEsol": 8.7, "LDA": 8.6, "RPBE": 8.9, "TASK": 10.8}, "r²SCAN+rVV10_in_the_middle": {"upward_polarisation_of_its_structure_at_no_field_uC_per_cm2": -36.7, "upward_displacement_field_uC_per_cm2": -32.2, "strain_across_the_film_percent": 0.5}, "r²SCAN+rVV10_cation_planes_from_the_bottom": {"height_A": [0.0, 2.31, 4.83, 7.38, 9.92, 12.45, 15.01, 17.51], "cations'_offset_above_their_layer's_anions_A": [null, -0.13, -0.21, -0.2, -0.21, -0.21, -0.19, null], "that_offset_in_the_bulk_A": [-0.29, -0.29, -0.29, -0.29, -0.29, -0.29, -0.29, -0.29], "states_at_the_Fermi_level_per_eV_and_cation": [0.3, 0.035, 0.0057, 0.00029, 4.3e-05, 0.0003, 0.0036, 0.051], "nearest_phase_of_each_pair_of_neighbouring_layers": ["distorted", "polar downwards", "polar downwards", "polar downwards", "polar downwards", "polar downwards", "polar downwards"], "cations'_mean_Bader_charge_e": [2.0, 2.55, 2.65, 2.67, 2.67, 2.67, 2.67, 2.57]}, "r²SCAN+rVV10_interfaces": {"bottom": {"outermost_cations_to_the_electrode's_first_plane_A": 2.66, "that_plane's_buckling_A": 0.17, "outermost_non-metals'_heights_beyond_those_cations_A": {"O": [1.27, 1.29, 1.31, 1.32, 1.48, 1.57]}, "contacts_from_the_film_to_the_electrode": [{"pair": "O–Ti", "per_nm2": 22.7, "shortest_and_mean_A": [2.08, 2.18]}, {"pair": "Hf–Ti", "per_nm2": 11.4, "shortest_and_mean_A": [2.87, 3.21]}, {"pair": "Zr–Ti", "per_nm2": 13.9, "shortest_and_mean_A": [2.91, 3.39]}], "the_film_is_reconstructed_here": "Its atoms under the outermost cations lie up to 0.9 Å from the bulk's sites.", "Bader_charge_of_the_electrode's_nearer_half_e_per_nm2": 5.94, "outermost_non-metals'_mean_Bader_charges_e": {"O": -1.42}, "search": "PET-MAD relaxed 192 structures, and DFT tried 4. In J/m² over the chosen one they had 0.00, 0.08, 0.08, 0.11 in r²SCAN+rVV10, roughly, and 0.00, 0.01, 0.04, 0.08 on PET-MAD."}, "top": {"outermost_cations_to_the_electrode's_first_plane_A": 2.81, "that_plane's_buckling_A": 0.09, "outermost_non-metals'_heights_beyond_those_cations_A": {"O": [1.06, 1.07, 1.07, 1.15, 1.15, 1.16]}, "contacts_from_the_film_to_the_electrode": [{"pair": "O–Pd", "per_nm2": 11.4, "shortest_and_mean_A": [2.06, 2.14]}, {"pair": "Hf–Pd", "per_nm2": 11.4, "shortest_and_mean_A": [2.85, 3.42]}, {"pair": "Zr–Pd", "per_nm2": 11.4, "shortest_and_mean_A": [3.06, 3.32]}], "Bader_charge_of_the_electrode's_nearer_half_e_per_nm2": 0.8, "outermost_non-metals'_mean_Bader_charges_e": {"O": -1.16}, "search": "PET-MAD relaxed 192 structures, and DFT tried 4. In J/m² over the chosen one they had 0.07, 0.10, 0.00, 0.08 in r²SCAN+rVV10, roughly, and -0.04, -0.00, 0.00, 0.02 on PET-MAD."}}, "r²SCAN+rVV10_structure": {"formula": "O96Hf24Zr24Ti40N30Pd60", "cell_A": [[5.245, 0.0, 0.0], [0.005, 15.105, 0.0], [-2.041, 3.116, 41.285]], "only_these_atoms_are_printed": "those from 0.7 Å inside the outermost cations' planes to 3.7 Å outside", "atoms_x_y_z_A": "Ti 3.58 0.13 -2.75; Ti 0.92 1.63 -2.72; Ti 0.93 13.72 -2.69; Ti 3.50 3.15 -2.68; Ti 0.96 7.68 -2.67; Ti 3.60 6.10 -2.66; Ti 0.87 4.67 -2.62; Ti 3.43 12.20 -2.61; Ti 3.56 9.14 -2.60; Ti 0.91 10.70 -2.58; O 1.81 0.13 -1.57; O 4.41 1.64 -1.48; O 4.29 13.88 -1.32; O 1.72 3.22 -1.31; O 1.71 12.20 -1.29; O 4.37 4.47 -1.27; Zr 2.58 5.08 -0.13; Hf 5.24 12.55 -0.02; Zr 2.55 10.19 -0.02; Hf 0.04 2.84 -0.02; Hf 5.17 7.79 0.01; Zr 2.89 0.01 0.18; Hf 0.03 0.25 17.50; Hf 0.03 10.32 17.50; Hf 0.03 5.28 17.50; Zr 2.65 7.48 17.52; Zr 2.65 2.44 17.52; Zr 2.65 12.51 17.53; O 4.19 11.63 18.58; O 4.19 6.61 18.58; O 4.19 1.57 18.58; O 1.58 6.12 18.66; O 1.58 1.09 18.66; O 1.58 11.16 18.67; Pd 2.36 4.93 20.29; Pd 2.37 15.00 20.29; Pd 2.36 9.96 20.29; Pd 1.11 2.47 20.31; Pd 1.11 7.50 20.31; Pd 4.97 9.91 20.31; Pd 4.97 4.87 20.31; Pd 1.11 12.54 20.31; Pd 4.98 14.94 20.32; Pd 3.74 2.47 20.38; Pd 3.74 7.50 20.38; Pd 3.75 12.54 20.38"}}, "notes_on_the_results": {"doubts": ["The top electrode is strained by up to 5.4%."]}, "run_times": ["r²SCAN+rVV10 relaxation of the film's bulk crystal in VASP (12 atoms): 974 s on 32 vCPUs (AMD EPYC).", "r²SCAN+rVV10, PBEsol, LDA, RPBE, TASK band edges of the film's bulk crystal in VASP (12 atoms): 110 s on 32 vCPUs (AMD EPYC).", "HSE06 band edges of the film's bulk crystal in VASP (12 atoms): 2,856 s on 32 vCPUs (AMD EPYC).", "r²SCAN+rVV10 Berry phases and PBEsol optical permittivity of the film's bulk crystal in VASP (12 atoms): 1,084 s on 32 vCPUs (AMD EPYC).", "r²SCAN+rVV10 relaxation of an electrode's bulk crystal in VASP, 2 runs (4 to 8 atoms): 240 to 752 s each on 16 vCPUs (AMD EPYC).", "search for an interface's structure with the learned potential PET-MAD, 4 runs (132 to 142 atoms): 540 to 835 s each on 32 vCPUs (AMD EPYC, Intel Xeon).", "first relaxation of a capacitor with the learned potential PET-MAD, 16 runs (168 to 274 atoms): 12 to 47 s each on 8 vCPUs (AMD EPYC, Intel Xeon).", "r²SCAN+rVV10 relaxation of a capacitor in VASP, with steps from PET-MAD, 17 runs (168 to 274 atoms): 1,640 to 21,700 s each on 32 vCPUs (AMD EPYC, Intel Xeon).", "search for the contact between two electrodes with the learned potential PET-MAD (130 atoms): 59 s on 32 vCPUs (Intel Xeon).", "r²SCAN+rVV10 single point of a capacitor in VASP, with Bader charges by critic2, 2 runs (274 atoms): 5,147 to 5,944 s each on 32 vCPUs (AMD EPYC, Intel Xeon).", "PBEsol, LDA, RPBE single points of a capacitor in VASP, 2 runs (274 atoms): 4,842 to 10,629 s each on 32 vCPUs (AMD EPYC, Intel Xeon).", "PBEsol single point of a capacitor in VASP, 2 runs (274 atoms): 6,903 to 9,058 s each on 32 vCPUs (AMD EPYC, Intel Xeon).", "r²SCAN+rVV10 single point of a capacitor with spin in VASP, 2 runs (274 atoms): 13,445 to 17,169 s each on 32 vCPUs (AMD EPYC, Intel Xeon).", "TASK single point of a capacitor in VASP, 2 runs (274 atoms): 3,997 to 4,207 s each on 32 vCPUs (AMD EPYC, Intel Xeon).", "r²SCAN+rVV10 band edges and Berry phase of a crystal that repeats the film's middle in VASP, 2 runs (12 atoms): 59 to 75 s each on 32 vCPUs (Intel Xeon)."]}